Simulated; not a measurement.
{"formula": "Zr4Zn2O", "space_group": "C2/m", "property": "phonon-limited electrical resistivity", "method": {"name": "Harmonic phonons and their coupling to the electrons by linear response in r²SCAN, without spin–orbit coupling, and then the Boltzmann equation, whose result our own script scales to the converged plasma energy", "program": "dft", "known_error": "In our tests it gave 0.35 to 1.6 times the measured resistivities of 37 compounds, and typically 0.85 times."}, "notes": ["The mesh of phonons stands for a supercell 11 Å wide. The electrons' smearing of 0.4 eV, with which the phonons were calculated, can hide a weak charge-density wave. For the sums over the Fermi surface, the phonons and their coupling were interpolated onto a much denser mesh.", "The resistivity that is given without an axis is the inverse of the conductivity's mean over directions, the mean free path is a mean too, and the plasma energy a root mean square.", "Spin fluctuations are left out, and if they are strong here they would add to the resistivity.", "In our tests on 20 superconductors, λ in r²SCAN was typically 1.5 times the value inferred from experiment."], "caution": "Some of these results are doubtful; see the notes after them.", "structure": {"cell": {"a": 11.202, "b": 3.385, "c": 7.944, "beta": 125.4}, "sites": [["Zr", "4i", 0.0971, 0, 0.3514], ["Zr", "4i", 0.3479, 0, 0.9464], ["Zn", "4i", 0.3782, 0, 0.3343], ["O", "2a", 0, 0, 0]], "relaxed_in": "r²SCAN", "starting_structure": "a calculated one from the Alexandria database"}, "values": {"resistivity_300K_microohm_cm": 84, "principal_resistivity_300K_microohm_cm": [49, 110, 160], "directions_of_principal_resistivity": ["along b", "at 7° to a", "at 29° to c"], "resistivity_rise_300K_percent_per_K": 0.36, "resistivity_77K_microohm_cm": 14, "resistivity_of_8nm_wire_along_best_of_three_axes_300K_microohm_cm": 55, "current_weighted_mean_free_path_300K_nm": 1.8, "drude_lifetime_300K_fs": 4.4, "electronic_thermal_conductivity_by_wiedemann_franz_300K_W_per_m_K": 8.7, "plasma_energy_eV": 3.6, "principal_plasma_energy_eV": [2.5, 2.9, 5.0], "directions_of_principal_plasma_energy": ["at 29° to c", "at 6° to a", "along b"], "root_mean_square_fermi_speed_1e6_m_per_s": 0.32, "states_of_both_spins_at_fermi_level_per_eV_per_atom": 0.88, "electron_phonon_coupling_lambda": 0.81, "transport_electron_phonon_coupling": 0.98, "phonon_energy_below_which_half_of_the_transport_coupling_lies_meV": 15, "phonon_energy_below_which_half_of_the_resistivity_at_77K_lies_meV": 13}, "ground_state": {"method": "r²SCAN", "program": "dft", "energy_above_hull_meV_per_atom": 26, "magnetic_order": "none"}, "notes_on_the_results": {"notes": ["In μΩ cm, the resistivity is 1207 times the transport coupling, λ_tr, over the square of the plasma energy in eV, times 0.96 for how fully 300 K excites the phonons, and times 0.99 for the rest: the current favours the states that scatter least, and the bands change within kT of the Fermi level. The rise with temperature and the value at 77 K are by Ziman's formula, which at 77 K lay 10 to 80% above the full Boltzmann equation in our tests.", "The mean free path is so short that a real crystal's resistivity would begin to saturate, below the value given. The wire is a square one along b, the best of three directions at right angles, whose walls scatter every electron diffusely. Wires in other directions may differ: in our two tests on cubic metals, they gave up to 7% more in NiAl, and about twice as much in ReO₃.", "The mean free path isn't scaled to the converged plasma energy, and its convergence with the mesh for the Fermi surface wasn't checked. With an eighth of the points on the mesh for the Fermi surface, the resistivity comes out within 1%, and the wire's differs by 1%. The full mesh's density of states is within 3% of the converged one. The phonons' own mesh wasn't refined. At q = (0, 0, 0.5), q = (0.5, 0.5, 0) and q = (1, 0, −0.5) in the reciprocal axes of the cell that is given, where a distortion would double the primitive cell, the phonons are merely interpolated, so an instability there could be missed."]}, "run_times": {"this_property": ["r²SCAN single point, 2 runs (7 atoms): 6 s (81 k-points) and 42 s (756 k-points) on 4 vCPUs (Intel Xeon).", "r²SCAN relaxation (7 atoms, 300 k-points, 3 steps): 10 s on 4 vCPUs (AMD EPYC 9R45).", "r²SCAN DFPT electron–phonon coupling with its ground state, Boltzmann resistivity and Eliashberg equations (7 atoms, 432 k-points, 16-point q-mesh, 8,192-point fine k- and q-mesh): 86 min on 60 vCPUs (Intel Xeon).", "Together these used 86 vCPU-hours."]}}